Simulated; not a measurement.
{"formula": "Ba2La2MgTi3O12", "space_group": "R-3m", "property": "band gap under pressure", "method": {"name": "r²SCAN, from cells of slightly less and more volume with the shape and atoms relaxed, at 0 K", "program": "dft", "known_error": "In our tests of r²SCAN on nine mostly stiff crystals without moments, the gap's dE/d ln V was on average 1.0 eV from the measured one and its dE/dP 7 meV per GPa, though a soft crystal's error per GPa can be many times that."}, "notes": ["The remaining notes are on the crystal's structure and ground state.", "The gap in r²SCAN is typically 20 to 30% too narrow, by our tests."], "caution": "Some of these results are doubtful; see the notes after them.", "structure": {"cell": {"a": 5.631, "c": 27.176}, "sites": [["Ba", "6c", 0, 0, 0.1244], ["La", "6c", 0, 0, 0.3739], ["Mg", "3a", 0, 0, 0], ["Ti", "3b", 0, 0, 0.5], ["Ti", "6c", 0, 0, 0.2526], ["O", "18h", 0.158, 0.842, 0.7068], ["O", "18h", 0.1618, 0.8382, 0.4565]], "relaxed_in": "r²SCAN", "starting_structure": "a calculated one from the Materials Project"}, "values": {"gap_slope_with_pressure_meV_per_GPa": 9.8, "gap_slope_with_log_volume_eV": -1.69, "least_direct_gap_slope_with_log_volume_eV": -1.69, "hydrostatic_bulk_modulus_GPa": 172}, "ground_state": {"method": "r²SCAN", "program": "dft", "energy_above_hull_meV_per_atom": 23, "band_gap_eV": 2.85, "magnetic_order": "none"}, "notes_on_the_results": {"notes": ["With 2% less and more volume (steps of 0.02 in ln V), and the shape and atoms relaxed, the pressure changes by +3.61 and −3.28 GPa, which is a bulk modulus of 172 GPa. Each 1% of volume changes a by 0.35% and c by 0.29%.", "The r²SCAN gap changes by +35 meV when squeezed and by −33 meV when stretched, so dE/d ln V is −1.69 eV and dE/dP is 9.8 meV per GPa.", "The gap stays direct, so the least direct gap has nearly the same slope.", "A small strain leads to a lower energy, so the structure may be unstable, and these results are for it with its symmetry kept.", "The remaining notes are on the crystal's structure and ground state.", "Another structure of this formula, one from the Materials Project in space group P-1, lies 14 meV per atom below the crystal."]}, "run_times": {"this_property": ["r²SCAN relaxation in a fixed cell, 5 runs (20 atoms, 196 k-points): from 11 s (5 steps) to 26 s (7 steps) on 16 vCPUs, summing to 1.7 min.", "r²SCAN single point with band energies, 3 runs (20 atoms, 32 k-points, bands at 26 k-points): 17 s each on 4 vCPUs (Intel Xeon), summing to 51 s.", "Together these used 30 vCPU-minutes."]}}